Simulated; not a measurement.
{"formula": "Ba4BiIr3O12", "space_group": "C2/m", "property": "altermagnetism and spin splitting", "method": {"name": "r²SCAN", "program": "dft", "known_error": "Its classing of a given order agreed with a second analysis for all 137 antiferromagnets in our tests, so it is as sure as the calculated order and structure."}, "notes": ["These values belong to the calculated collinear order, which may well not be the real one, and another order would have others.", "The values leave out spin–orbit coupling.", "The remaining notes are on the crystal's structure and ground state.", "The ground state's band edges weren't searched for again with spin–orbit coupling, so its gap with that may be too wide. The ground state's two gaps alone don't show whether spin–orbit coupling has inverted the bands.", "Without a U, r²SCAN can turn an insulating oxide or halide with moments into a metal.", "The magnetic orders were compared without spin–orbit coupling, which is strong on Ir, and can change which is lowest.", "r²SCAN can give a metal moments that are too large, or that the real one lacks, and can choose the wrong order."], "caution": "The crystal's structure or ground state is in some doubt; see the notes after the results.", "values": {"is_altermagnet": false, "largest_spin_moment_within_a_sphere_μB": 0.48}, "structure": {"cell": {"a": 10.283, "b": 5.903, "c": 29.777, "beta": 93.54}, "sites": [["Ba", "4i", -0.0078, 0, 0.2837], ["Ba", "4i", 0.0008, 0, 0.1297], ["Ba", "4i", 0.3238, 0, 0.9514], ["Ba", "4i", 0.3315, 0, 0.7964], ["Ba", "4i", 0.3323, 0, 0.5369], ["Ba", "4i", 0.343, 0, 0.3825], ["Bi", "2a", 0, 0, 0], ["Bi", "4i", 0.3289, 0, 0.667], ["Ir", "2c", 0, 0, 0.5], ["Ir", "4i", 0.0147, 0, 0.4153], ["Ir", "4i", 0.3185, 0, 0.2516], ["Ir", "4i", 0.3344, 0, 0.1667], ["Ir", "4i", 0.3482, 0, 0.0819], ["O", "4i", 0.1264, 0, 0.6338], ["O", "4i", 0.1628, 0, 0.4649], ["O", "4i", 0.1739, 0, 0.2024], ["O", "4i", 0.2072, 0, 0.0336], ["O", "4i", 0.4548, 0, 0.2988], ["O", "4i", 0.4961, 0, 0.1317], ["O", "8j", 0.058, 0.265, 0.9492], ["O", "8j", 0.0763, 0.2273, 0.5455], ["O", "8j", 0.0951, 0.2652, 0.7883], ["O", "8j", 0.1071, 0.235, 0.3845], ["O", "8j", 0.2243, 0.2409, 0.2825], ["O", "8j", 0.2402, 0.2703, 0.8789]], "relaxed_in": "r²SCAN", "starting_structure": "a measured one from the Crystallography Open Database"}, "ground_state": {"method": "r²SCAN", "program": "dft", "energy_above_hull_meV_per_atom": 1, "magnetic_order": "antiferromagnetic", "kind_of_order_is_decided_in_this_method": false}, "notes_on_the_results": {"notes": ["In the calculated order, spins are opposed in all of the Ir2–Ir2 pairs at 5.07 Å and in all of the Ir3–Ir5 pairs at 5.08 Å. An element's sites are numbered as they come in the structure. The real crystal's pattern can be another.", "It isn't an altermagnet, since a translation takes one spin's atoms to the other's, which makes the two spins' bands the same at every k-point. None of the orders that were searched is one.", "The remaining notes are on the crystal's structure and ground state.", "The magnetic order is undecided, since the lowest states are too close to rank with confidence."]}}